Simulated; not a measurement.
{"formula": "CrTeSe4", "space_group": "C2/m", "property": "orbital make-up of the electronic states", "method": {"name": "r²SCAN+rVV10, with Löwdin's projections of the states", "program": "our DFT code", "known_error": "In our tests on 61 crystals, our DFT code and VASP agreed within 0.05 eV on a centre and 1 point on a share nine times in ten, but another choice of orbitals often changes a share by 10 to 60% of itself, and typically moves a centre by 0.1 eV, or by 0.3 for an early metal's d and 0.7 for a metal's p."}, "notes": ["Our DFT code projects the states on free atoms' orbitals, made orthogonal by Löwdin's method, and our own script averages over energy, so counts and shares are approximate.", "A shell's centre is the mean energy of the middle 80% of its filled states, over all its element's atoms, and its marks are the means around their 10% and 90% points. Its count includes its share of the bonds, so a formally empty shell has one too.", "Energies are from the Fermi level, and states are counted down to −17 eV. A shell may have gaps between its marks, so its centre is a mean and needn't be a level. Weight in a distant band can pull a mark far out, and the centre too.", "Densities of states are of both spins, and are converged to about 5%, except beside narrow peaks and in dips. Those at the Fermi level are averaged over about 0.1 eV, so beside a steep edge they take in its tail.", "The rest of the states lies in shells that aren't named, such as most elements' outer s, or in no orbital, as between the atoms. Most metals' empty p shells aren't projected on, so their neighbours' counts and shares take in part of that weight.", "These states are calculated without spin–orbit coupling, which would split Se 4p and Te 5p.", "The remaining notes are on the crystal's structure and ground state.", "r²SCAN+rVV10 can give a metal moments that are too large, or that the real one lacks, and can choose the wrong order."], "caution": "The crystal's structure or ground state is in some doubt; see the notes after the results.", "structure": {"cell": {"a": 13.38, "b": 3.734, "c": 6.553, "beta": 117.47}, "sites": [["Cr", "2a", 0, 0, 0], ["Te", "2d", 0, 0.5, 0.5], ["Se", "4i", 0.1307, 0, 0.8179], ["Se", "4i", 0.38, 0, 0.7372]], "relaxed_in": "r²SCAN+rVV10", "starting_structure": "a calculated one from the Alexandria database"}, "values": {"filled_shells": {"Cr 3d": {"electrons_per_atom": 4.8, "centre_eV": -2.25, "lower_mark_eV": -4.7, "upper_mark_eV": -1.1}, "Te 5s": {"electrons_per_atom": 1.9, "centre_eV": -12.2, "lower_mark_eV": -15.5, "upper_mark_eV": -4.8}, "Te 5p": {"electrons_per_atom": 3.2, "centre_eV": null, "lower_mark_eV": null, "upper_mark_eV": -2.7}, "Se 4p": {"electrons_per_atom": 4.4, "centre_eV": -2.82, "lower_mark_eV": -5.5, "upper_mark_eV": -0.9}}, "states_at_the_fermi_level_per_eV_per_atom": 0.15, "mean_states_per_eV_per_atom_in_ranges_from_the_fermi_level": {"−1.5 to 0 eV": 0.59, "−0.3 to 0 eV": 0.14, "0 to 0.3 eV": 0.29, "0 to 1.5 eV": 0.18}, "shares_at_the_fermi_level_percent": {"Se 4p": 68, "Cr 3d": 20, "Te 5s": 7, "Te 5p": 2, "the rest": 3}, "states_at_the_fermi_level_per_eV_per_atom_of_its_element": {"Cr 3d": 0.18, "Te 5s": 0.062, "Te 5p": 0.017, "Se 4p": 0.15}}, "ground_state": {"method": "r²SCAN+rVV10", "program": "our DFT code", "energy_above_hull_meV_per_atom": 19, "magnetic_order": "antiferromagnetic", "kind_of_order_is_decided_in_this_method": false}, "notes_on_the_results": {"notes": ["Part of Te 5p lies far down, among the s bands, which pull its lower mark down to −12.1 eV, and can pull its centre too, which comes out at −5.57 eV, so neither is given as a value.", "Within 1.5 eV of the Fermi level the density of states, per eV and atom and averaged over about 0.1 eV, is highest (1.13) at the lower end of that range. Unaveraged, it is under 0.002, as in a gap or a very light band, from about +0.55 to +1.10 eV.", "The remaining notes are on the crystal's structure and ground state.", "Another structure of this formula, one from Alexandria in space group P2/m, lies 5 meV per atom below the crystal.", "The magnetic order is undecided, since the lowest states are too close to rank with confidence.", "The ground state's bands, in r²SCAN+rVV10, touch or overlap only slightly, and that functional can close a real gap."]}, "run_times": {"this_property": ["Our DFT code, r²SCAN+rVV10 single point with density of states (12 atoms, 180 k-points, 1,080-point k-mesh for the density of states, spin-polarised): 67 s on 16 vCPUs (AMD EPYC)."]}}